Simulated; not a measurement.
{"formula": "Mn2Co5SiB2", "space_group": "P4/mbm", "property": "orbital make-up of the electronic states", "method": {"name": "r²SCAN, with Löwdin's projections of the states", "program": "our DFT code", "known_error": "In our tests on 61 crystals, our DFT code and VASP agreed within 0.05 eV on a centre and 1 point on a share nine times in ten, but another choice of orbitals often changes a share by 10 to 60% of itself, and typically moves a centre by 0.1 eV, or by 0.3 for an early metal's d and 0.7 for a metal's p."}, "notes": ["Our DFT code projects the states on free atoms' orbitals, made orthogonal by Löwdin's method, and our own script averages over energy, so counts and shares are approximate.", "A shell's centre is the mean energy of the middle 80% of its filled states, over all its element's atoms, and its marks are the means around their 10% and 90% points. Its count includes its share of the bonds, so a formally empty shell has one too.", "Energies are from the Fermi level, and states are counted down to −12 eV, or −17 for Si 3p and B 2p. A shell may have gaps between its marks, so its centre is a mean and needn't be a level. Weight in a distant band can pull a mark far out, and the centre too.", "Densities of states are of both spins, and are converged to about 5%, except beside narrow peaks and in dips. Those at the Fermi level are averaged over about 0.1 eV, so beside a steep edge they take in its tail.", "The rest of the states lies in shells that aren't named, such as most elements' outer s, or in no orbital, as between the atoms. Most metals' empty p shells aren't projected on, so their neighbours' counts and shares take in part of that weight.", "The remaining notes are on the crystal's structure and ground state.", "r²SCAN puts the magnetic metals Cr, Fe and Co too low in energy beside many of their compounds, so one that has been made can seem unstable, most of all where that element is among its competing phases.", "r²SCAN can give a metal moments that are too large, or that the real one lacks, and can choose the wrong order."], "values": {"filled_shells": {"Mn 3d": {"electrons_per_atom": 5.6, "centre_eV": -2.4, "lower_mark_eV": -4.6, "upper_mark_eV": -0.6}, "Co 3d": {"electrons_per_atom": 7.9, "centre_eV": -2.08, "lower_mark_eV": -4.6, "upper_mark_eV": -0.6}, "Si 3p": {"electrons_per_atom": 3.0, "centre_eV": -4.72, "lower_mark_eV": -8.1, "upper_mark_eV": -2.1}, "B 2p": {"electrons_per_atom": 2.7, "centre_eV": -4.62, "lower_mark_eV": -7.2, "upper_mark_eV": -2.2}}, "states_at_the_fermi_level_per_eV_per_atom": 0.41, "mean_states_per_eV_per_atom_in_ranges_from_the_fermi_level": {"−1.5 to 0 eV": 1.42, "−0.3 to 0 eV": 0.65, "0 to 0.3 eV": 0.31, "0 to 1.5 eV": 0.33}, "shares_at_the_fermi_level_percent": {"Co 3d": 63, "Mn 3d": 16, "B 2p": 6, "Si 3p": 4, "the rest": 12}, "states_at_the_fermi_level_per_eV_per_atom_of_its_element": {"Mn 3d": 0.32, "Co 3d": 0.52, "Si 3p": 0.16, "B 2p": 0.12}}, "structure": {"cell": {"a": 8.423, "c": 2.777}, "sites": [["Mn", "4g", 0.176, 0.676, 0], ["Co", "2c", 0, 0.5, 0.5], ["Co", "8j", 0.0681, 0.2127, 0.5], ["Si", "2a", 0, 0, 0], ["B", "4g", 0.3758, 0.8758, 0]], "relaxed_in": "r²SCAN", "starting_structure": "a calculated one from the Alexandria database"}, "ground_state": {"method": "r²SCAN", "program": "our DFT code", "energy_above_hull_meV_per_atom": 14, "magnetic_order": "ferromagnetic"}, "notes_on_the_results": {"notes": ["Within 1.5 eV of the Fermi level the density of states, per eV and atom and averaged over about 0.1 eV, is highest (1.89) at −1.10 eV. It stays above half of that from −2.08 to −0.28 eV, which reaches beyond those 1.5 eV. Within 1.5 eV of the Fermi level it is lowest (0.16) at +0.75 eV."]}, "run_times": {"this_property": ["Our DFT code, r²SCAN single point with density of states (20 atoms, 325 k-points, 1,536-point k-mesh for the density of states, spin-polarised): 98 s on 16 vCPUs (AMD EPYC)."]}}